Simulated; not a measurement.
{"material": "rutile TiO₂ with 1 Zn for Ti and 1 interstitial Zn in 16 formula units, in the lowest arrangement found, stress-free", "wanted": "its permittivity, soft modes and gap, as a capacitor's dielectric", "series": ["rutile TiO₂ with 1 M for Ti and 1 interstitial M in 16 formula units, in the lowest arrangement found, stress-free: M changes", "rutile TiO₂ with 1 Zn for Ti in 16 formula units, made neutral, in the lowest arrangement found, stress-free: what makes it neutral changes", "rutile TiO₂ with n times 1 Zn for Ti and 1 interstitial Zn, in the lowest arrangement found, stress-free: the share changes"], "method": "Plane-wave PAW DFT in VASP 6.6.1 (a patched build, r10), at 0 K and without spin, in a neutral periodic cell, Ti₁₅Zn₂O₃₂. It has a cutoff of 600 eV, mostly the GW potentials, a correction for Pulay stress, and 8 k-points, moved a quarter of a step off Γ. The learned potential PET-MAD relaxed all 5 distinct arrangements of the added and missing atoms. It then searched for distortions from 184 shaken starts, and PBEsol relaxed its lowest 4 minima and went on from the lowest. The arrangements had two searches, of which the second and longer favoured symmetric ones, and replaced the first only if PBEsol put it 3 meV per formula unit lower. Each functional relaxed the atoms and the lattice itself, and went on downhill wherever a vibration at Γ was unstable, alone or with a strain, whose stiffness was taken from the learned potential. So only distortions with this cell's period were tried. Force constants are by central differences: along all 144 directions in PBEsol, and along the soft and polar ones (20 in r²SCAN+rVV10 and 26 in the LDA) in the others, with PBEsol's between the rest. Optical permittivities and Born charges are by perturbation theory, which VASP doesn't have for meta-GGAs. So each permittivity that is labelled r²SCAN+rVV10 has that functional's structure and forces, but PBEsol's optical part and Born charges on that structure. For fields of 1 MV/cm, the atoms are relaxed at fixed strain under the field's forces on their zero-field Born charges, with the symmetry that the field leaves. Gaps are on a finer mesh through Γ. A hybrid's is for the r²SCAN+rVV10 structure, as PBEsol's gap there plus the hybrid's change from it on a coarse mesh. The dielectric-dependent hybrid is PBE0 with its share of exact exchange set to 1 over PBEsol's mean optical permittivity there. In r²SCAN+rVV10 the force on an atom of Zn has a numerical ripple as it crosses the real-space grid. That was measured by sliding the whole crystal rigidly, at one k-point, and taken off the force constants, though some of it remains in the structure and in the values in a field. ", "definitions": "Permittivities are relative and at fixed strain, for one domain with classical ions at 0 K, and have no part from moving walls, hopping defects or carriers. a, b and c are the conventional axes of the ideal rutile structure, as this cell deforms them. Where it shears them, values along a, b and c are along the three perpendicular directions that lie nearest to them. A mean is a third of the trace. A numerical range is for every force constant being 0.1 eV/Å² stiffer or softer, and a permittivity is given as over a value where a direction that carries a dipole is too flat to resolve. The permittivity between two fields is the change in electric displacement over the change in field, each applied to the relaxed cell. An axis's soft mode is the lowest transverse vibration that gives at least a tenth of the ions' permittivity along it, or else the one that gives most. Where several give about a tenth, a slight change in the forces can change which that is. A negative frequency is an imaginary one. A polar distortion is one that allows a polarisation which the ions on their ideal sites wouldn't, and may be only a dopant's off-centring. Shifts are from the nearest ideal sites, less the anions' mean shift. Their polarisation has no part from the electrons, and includes that of the atoms that move around a dopant or vacancy, which isn't ferroelectricity. Space groups hold within 0.012 Å, and coordinations are Hoppe's effective ones. A cell's framework is the bonds of the cations on Ti's sites, up to 1.3 times each one's mean length. The cell counts as its phase while it keeps most of the ideal framework's bonds, gains few others, and keeps roughly its shape, so it may be tilted, distorted, or rebuilt around a dopant.", "known_errors": ["Against measurements, where the first method is judged by marks that were set beforehand. In these checks alone, a cell with any polar distortion counts as having a 1/ε of 0, since none of the measured crystals is ferroelectric.", "1/ε of rutile, anatase, SnO₂ and GeO₂ at room temperature, in r²SCAN+rVV10, PBEsol and the LDA: 7 values are off by a mean 27%, 31% and 21%, or with signs −23%, −31% and −19% (mark 20%). That misses.", "1/ε of rutile, titanates and BaZrO₃ under 50 K, in r²SCAN+rVV10, PBEsol and the LDA: 6 values are off by a mean 32%, 49% and 31%, or with signs −27%, −49% and −2.7% (mark 20%). That misses.", "1/ε between undoped oxides or their axes, in r²SCAN+rVV10, PBEsol and the LDA: 20 changes are off by 23%, 24% and 26% of their mean size (mark 50%); the sign is right in 20, 20 and 20 of 20 (mark 80%). That passes. Scored again afterwards, with each polar cell's own permittivity: 20 changes are off by 24%, 26% and 26% of their mean size; the sign is right in 20, 19 and 20 of 20.", "1/ε with doping or alloying, in rutile, perovskites and MgO, where Al in rutile has only a sign, in r²SCAN+rVV10, PBEsol and the LDA: 7 changes are off by 132%, 122% and 136% of their mean size (mark 50%); the sign is right in 8, 5 and 7 of 10 (mark 80%). That misses. Scored again afterwards, with each polar cell's own permittivity: 7 changes are off by 62%, 72% and 63% of their mean size; the sign is right in 8, 6 and 7 of 10.", "SrTiO₃'s permittivity between ±1 MV/cm at room temperature, from a fit that is probably extrapolated, and which of two directions in rutile a field lowers more, in r²SCAN+rVV10, PBEsol and the LDA: 1 value is off by 39%, 54% and 17%, or with signs 39%, 54% and 17% (mark 30%); the sign is right in 1, 1 and 1 of 1 (mark 100%). That misses.", "Undoped oxides' soft modes at room temperature, in r²SCAN+rVV10, PBEsol and the LDA: 11 values are off by a mean 17%, 27% and 15%, or with signs −14%, −27% and −9% (mark 15%). That misses.", "Undoped oxides' lattice constants at room temperature, in r²SCAN+rVV10, PBEsol and the LDA: 12 values are off by a mean 0.2%, 0.3% and 1.2%, or with signs −0.2%, −0.3% and −1.2% (mark 0.5%). That passes.", "Undoped oxides' optical permittivity, which for the first method is PBEsol's on its structure, in r²SCAN+rVV10, PBEsol and the LDA: 7 values are off by a mean 15%, 16% and 15%, or with signs 15%, 16% and 15% (mark 10%). That misses.", "Undoped oxides' gaps, mostly optical ones, in HSE06, the dielectric-dependent hybrid, r²SCAN+rVV10, PBEsol and the LDA: 18 values are off by a mean 8%, 6%, 29%, 42% and 40%, or with signs −2.6%, 3.0%, −29%, −42% and −40% (mark 10%); 11 changes are off by 38%, 20%, 38%, 48% and 43% of their mean size (mark 50%); the sign is right in 10, 11, 10, 9 and 10 of 11 (mark 80%). That passes.", "Undoped rutile TiO₂ is much too soft here. Its permittivity in r²SCAN+rVV10 is about 270 along a and 440 along c, against a measured 90 and 167 at room temperature, and 115 and 251 at 4 K (Samara and Peercy). So it probably turns polar too readily with strain or dopants. In PBEsol even the stress-free crystal distorts, by its vibration at (½, ½, ¼), which the real one doesn't.", "A ferroelectric cell's permittivity is that of one frozen domain. So a dopant or strain that makes it more polar can lower it here, and yet raise it at room temperature, by bringing the Curie point nearer. No such permittivity has a check against measurements.", "A finer k-mesh moved a soft mode's force constant by up to 0.1 eV/Å² in rutile, anatase and SrTiO₃, which is about 3% of a permittivity of 100, and 30% of one of 1,000. Equivalent axes can differ by as much. Four cases were repeated whole on finer meshes, which moved their gaps by under 1%.", "In the first 63 repeats in Quantum ESPRESSO, with other potentials, PBEsol's 1/ε differed by a median 3%. Soft crystals differed more: KTaO₃'s permittivity was about 330 here and 2,500 there, and BaO's 109 and 75.", "A doped cell is one arrangement, and not an average over them. So the arrangement, and the cell's shape, can decide the sign of a change, and of a trend with the share.", "The learned potential slightly favours polar forms. Of the first 135 cells that were searched again from another seed, two ended lower, by 1 and 4 meV per formula unit. "], "static_permittivity_along_a_b_c": {"r²SCAN+rVV10": [90.5, 107, 144], "PBEsol": [110, 138, 189], "LDA": [94.8, 103, 151]}, "mean_static_permittivity": {"r²SCAN+rVV10": 114, "PBEsol": 146, "LDA": 116}, "principal_static_permittivities": {"r²SCAN+rVV10": [72.4, 125, 144], "PBEsol": [81.1, 167, 189], "LDA": [85.5, 112, 151]}, "optical_permittivity_along_a_b_c": {"PBEsol on the r²SCAN+rVV10 structure": [6.78, 6.81, 8.04], "PBEsol": [6.72, 6.74, 8.01], "LDA": [6.96, 6.98, 8.17]}, "along c (the most polarisable axis in PBEsol)": {"static_permittivity's_numerical_range": {"r²SCAN+rVV10": [139, 150], "PBEsol": [179, 201], "LDA": [145, 157]}, "permittivity_between_fields_of_±1_MV_per_cm": {"r²SCAN+rVV10": 138, "PBEsol": 171, "LDA": 146}, "polarisation_gained_in_each_field_uC_per_cm2": {"r²SCAN+rVV10": [12.12, 12.12], "PBEsol": [15.04, 15.04], "LDA": [12.84, 12.84]}, "energy_stored_in_each_field_J_per_cm3": {"r²SCAN+rVV10": [5.92, 5.92], "PBEsol": [7.2, 7.2], "LDA": [6.34, 6.34]}}, "soft_mode_along_a_b_c_per_cm": {"r²SCAN+rVV10": [131, 73, 87], "PBEsol": [117, 64, 76], "LDA": [167, 132, 178]}, "its_share_of_the_ions'_permittivity": {"r²SCAN+rVV10": [0.11, 0.13, 0.14], "PBEsol": [0.2, 0.23, 0.22], "LDA": [0.3, 0.2, 0.39]}, "the_cell's_lowest_and_highest_optical_vibration_per_cm": {"PBEsol": [64, 808]}, "gap_eV": {"r²SCAN+rVV10": 2.16, "PBEsol": 1.84, "LDA": 1.79, "HSE06": 3.39, "dielectric-dependent hybrid": 3.09}, "dielectric-dependent_hybrid's_share_of_exact_exchange": 0.139, "space_group": {"r²SCAN+rVV10": "Cm, whose arrangement is itself polar", "PBEsol": "Cm, whose arrangement is itself polar", "LDA": "Cm, whose arrangement is itself polar"}, "a_b_c_A": {"r²SCAN+rVV10": [4.6, 4.693, 2.95], "PBEsol": [4.614, 4.7, 2.94], "LDA": [4.557, 4.653, 2.92]}, "angles_deg": {"r²SCAN+rVV10": [90.0, 90.0, 90.5], "PBEsol": [90.0, 90.0, 90.6], "LDA": [90.0, 90.0, 90.4]}, "volume_per_formula_unit_A3": {"r²SCAN+rVV10": 31.85, "PBEsol": 31.88, "LDA": 30.96}, "mean_polar_shift_of_Ti_along_a_b_c_A": {"r²SCAN+rVV10": [0.04, -0.011, 0.0], "PBEsol": [0.039, -0.012, 0.0], "LDA": [0.031, -0.011, 0.0]}, "polarisation_of_the_ions'_shifts_by_formal_charges_uC_per_cm2": {"r²SCAN+rVV10": 4.0, "PBEsol": 4.0, "LDA": 2.5}, "what_explains_them_in_r²SCAN+rVV10": {"by_element": {"Ti": {"mean_bond_A": 1.947, "shortest_bond_A": 1.812, "coordination": 5.6, "largest_shift_A": 0.29, "mean_PBEsol_born_charge_along_a_b_c_e": [5.77, 5.88, 7.14]}, "Zn": {"mean_bond_A": 1.999, "shortest_bond_A": 1.886, "coordination": 4.7, "largest_shift_A": 0.46, "mean_PBEsol_born_charge_along_a_b_c_e": [2.4, 2.33, 2.68]}, "O": {"largest_shift_A": 0.22, "mean_PBEsol_born_charge_along_a_b_c_e": [-2.86, -2.9, -3.51]}}, "framework's_bonds": {"ideal": 96, "lost": 0, "new": 0}, "valence_edge": {"over_the_mean_potential_at_the_oxygen_cores_eV": 122.85, "elements'_shares": {"O": 0.85, "Zn": 0.11}}, "conduction_edge": {"over_the_mean_potential_at_the_oxygen_cores_eV": 125.01, "elements'_shares": {"Ti": 0.94, "O": 0.05}}}, "changes": {"from": "rutile TiO₂, stress-free", "1000 over the mean static permittivity": {"r²SCAN+rVV10": 5.7, "PBEsol": 4.8, "LDA": 4.5, "methods_agree_on_the_sign": "yes"}, "the permittivity between fields of ±1 MV/cm along the most polarisable axis": {"r²SCAN+rVV10": -166.0, "PBEsol": -244.0, "LDA": -126.0, "methods_agree_on_the_sign": "yes"}, "the gap, in eV": {"r²SCAN+rVV10": -0.05, "PBEsol": -0.03, "LDA": -0.05, "HSE06": -0.01, "dielectric-dependent hybrid": 0.09, "methods_agree_on_the_sign": "no"}}, "r²SCAN+rVV10_structure": {"cell_A": [[4.581, 4.674, 5.901], [4.581, 4.674, -5.901], [-4.619, 4.712, -5.901]], "fractional_positions": {"Ti": "0.1202 0.3764 0.9948; 0.9934 0.0096 0.9838; 0.3711 0.1254 0.9948; 0.1004 0.8851 0.4680; 0.0018 0.4959 0.5058; 0.3531 0.6324 0.4680; 0.2646 0.2324 0.5189; 0.6219 0.3890 0.4909; 0.4984 0.0317 0.4667; 0.8799 0.1310 0.4909; 0.2516 0.7551 0.9796; 0.6454 0.8684 0.0300; 0.8984 0.6154 0.0300; 0.7347 0.2720 0.9796; 0.7514 0.7457 0.5189", "Zn": "0.5117 0.4517 0.0600; 0.4934 0.7310 0.7624", "O": "0.0992 0.0978 0.4956; 0.2176 0.2720 0.6960; 0.4709 0.0168 0.6897; 0.0378 0.4740 0.3114; 0.0944 0.6013 0.9891; 0.2766 0.2321 0.3026; 0.1528 0.1463 0.0065; 0.3369 0.3393 0.9976; 0.5905 0.1053 0.9891; 0.0311 0.9773 0.8034; 0.2793 0.7343 0.7979; 0.1525 0.6475 0.5049; 0.3331 0.8582 0.4749; 0.5322 0.4814 0.7979; 0.2150 0.7745 0.1915; 0.4080 0.3937 0.5133; 0.5934 0.6036 0.4956; 0.7807 0.2277 0.8034; 0.4633 0.5319 0.2105; 0.6525 0.1581 0.4944; 0.8455 0.3534 0.4921; 0.7425 0.2527 0.2105; 0.9660 0.0236 0.1915; 0.7066 0.7812 0.6897; 0.9680 0.5216 0.6960; 0.5347 0.9740 0.3026; 0.4094 0.8986 0.0044; 0.7853 0.7264 0.3114; 0.6748 0.6445 0.0303; 0.8478 0.8525 0.9953; 0.9031 0.4050 0.0044; 0.9070 0.8948 0.5133"}}, "run_times": ["a search with the learned potential PET-MAD, 2 runs (49 atoms): 303 to 345 s each on 16 vCPUs (AMD EPYC).", "a search with the learned potential PET-MAD, 2 runs (49 atoms): 416 to 427 s each on 32 vCPUs (AMD EPYC).", "PBEsol relaxation in VASP, 13 runs (49 atoms): 328 to 1,255 s each on 32 vCPUs (AMD EPYC, Intel Xeon).", "PBEsol forces on displaced atoms in VASP, 22 runs (49 atoms): 1,295 to 5,842 s each on 32 vCPUs (AMD EPYC, Intel Xeon).", "r²SCAN+rVV10 relaxation in VASP, 2 runs (49 atoms): 2,289 to 3,251 s each on 32 vCPUs (AMD EPYC, Intel Xeon).", "PBEsol permittivity and Born charges by perturbation theory in VASP, 3 runs (49 atoms): 1,838 to 3,620 s each on 32 vCPUs (AMD EPYC, Intel Xeon).", "r²SCAN+rVV10 forces on displaced atoms in VASP, 12 runs (49 atoms): 935 to 3,437 s each on 32 vCPUs (AMD EPYC, Intel Xeon).", "r²SCAN+rVV10 forces on a crystal that slides across the grid in VASP, 4 runs (49 atoms): 2,305 to 6,690 s each on 16 vCPUs (Intel Xeon).", "r²SCAN+rVV10 relaxation under constant forces in VASP, 2 runs (49 atoms): 1,793 to 3,071 s each on 32 vCPUs (AMD EPYC, Intel Xeon).", "r²SCAN+rVV10 levels on a fine mesh in VASP (49 atoms): 1,837 s on 32 vCPUs (AMD EPYC).", "PBEsol relaxation under constant forces in VASP (49 atoms): 1,200 s on 32 vCPUs (AMD EPYC).", "PBEsol levels on a fine mesh in VASP, 3 runs (49 atoms): 578 to 968 s each on 32 vCPUs (AMD EPYC, Intel Xeon).", "LDA relaxation in VASP, 2 runs (49 atoms): 677 to 708 s each on 32 vCPUs (AMD EPYC, Intel Xeon).", "LDA forces on displaced atoms in VASP, 7 runs (49 atoms): 316 to 1,497 s each on 32 vCPUs (AMD EPYC, Intel Xeon).", "LDA permittivity and Born charges by perturbation theory in VASP (49 atoms): 3,618 s on 32 vCPUs (AMD EPYC).", "LDA relaxation under constant forces in VASP (49 atoms): 578 s on 32 vCPUs (Intel Xeon).", "LDA levels on a fine mesh in VASP (49 atoms): 878 s on 32 vCPUs (AMD EPYC).", "HSE06 single point in VASP, 2 runs (49 atoms): 1,672 to 1,963 s each on 32 vCPUs (AMD EPYC, Intel Xeon).", "dielectric-dependent hybrid single point in VASP (49 atoms): 1,817 s on 32 vCPUs (AMD EPYC)."]}